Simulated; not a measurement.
{"formula": "Ta3Co3C", "space_group": "Fd-3m", "property": "pair of antisites", "of": {"defect": "Co and Ta on each other's sites", "charge": 0}, "method": {"name": "r²SCAN supercell, relaxed in a fixed cell", "program": "dft", "known_error": "It wasn't checked against measurement; in our tests larger cells changed it by up to 0.52 eV, and may change it by more where the two atoms aren't neighbours or leave their sites."}, "notes": ["Two nearby atoms of unlike elements, from among Co and Ta, were exchanged in a ferromagnetic supercell of 56 atoms that repeats every 8.0 Å, and all atoms were relaxed in the fixed cell.", "An element's sites are numbered in the order in which the structure lists them.", "The values leave out spin–orbit coupling.", "The remaining notes are on the crystal's structure and ground state.", "r²SCAN puts the magnetic metals Cr, Fe and Co too low in energy beside many of their compounds, so one that has been made can seem unstable, most of all where that element is among its competing phases.", "r²SCAN can give a metal moments that are too large, or that the real one lacks, and can choose the wrong order."], "structure": {"origin_choice": 2, "cell": {"a": 11.317}, "sites": [["Ta", "48f", 0.4317, 0.125, 0.125], ["Co", "16c", 0, 0, 0], ["Co", "32e", 0.2025, 0.2025, 0.2025], ["C", "16d", 0.5, 0.5, 0.5]], "relaxed_in": "r²SCAN", "starting_structure": "a calculated one from the Materials Project"}, "values": {"energy_to_exchange_two_nearby_atoms_eV": 1.18}, "ground_state": {"method": "r²SCAN", "program": "dft", "energy_above_hull_meV_per_atom": 57, "magnetic_order": "ferromagnetic"}, "notes_on_the_results": {"notes": ["The cheapest pair is Co1–Ta (2.87 Å), whose exchange takes 1.18 eV.", "The mean distance to the atoms that were nearest to each site goes from 2.41 to 2.48 Å with Ta on Co1's site (6 Co) and from 2.14 to 2.01 Å with Co on Ta's site (2 C).", "The exchanged atoms' moments: Co +1.4 μB, against +1.7 on its own site. Each is counted in a sphere whose size follows the atom's shortest bond, so part of a change can come from that. It changes the crystal's net moment by −1.16 μB.", "The swap is set against the supercell relaxed without it, which lies 0.08 eV under the undistorted crystal. A learned potential (PET-OMat) gave DFT its first guesses, and found no other low minimum by pushing the atoms around this pair, leaving aside any in which it goes back. Also relaxed: Co2–Ta (2.88 Å), 0.19 eV higher; Co2–Ta (2.77 Å), 0.28 eV higher. That comparison is only on the relaxation's coarser k-points."]}, "run_times": {"this_property": ["The learned potential PET-OMat, relaxations of a supercell with an antisite pair (56 atoms, 3 defect positions): 27 s on 16 vCPUs (AMD EPYC).", "r²SCAN relaxation in a fixed cell, 4 runs (56 atoms, 25 k-points, spin-polarised): from 2.1 min (5 steps) to 4.6 min (9 steps) on 16 vCPUs (AMD EPYC), summing to 13 min.", "r²SCAN single point, 12 runs (spin-polarised): from 76 s (56 atoms, 25 k-points) to 9.1 min (56 atoms, 196 k-points) on 16 vCPUs (AMD EPYC), summing to 39 min.", "r²SCAN single point (28 atoms, 50 k-points, spin-polarised): 41 s on 4 vCPUs (AMD EPYC).", "Together these used 14 vCPU-hours.", "Its runs, timed or not, include those on the perfect crystal."]}}